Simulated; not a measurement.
{"formula": "PtAu4", "space_group": "Cmmm", "property": "plasma frequency and Fermi velocity", "method": {"name": "r²SCAN", "program": "The DFT code and BoltzTraP2 26.3.1", "known_error": "In our tests on 28 metals, its plasma frequencies missed the measured ones by 13% in the median and were mostly too high, most of all in the magnets Fe and FeSn, at 1.7 and 2.6 times the measured."}, "notes": ["BoltzTraP2 interpolated the bands from 378 irreducible k-points. The sums over the Fermi surface are at 300 K, without spin–orbit coupling. The plasma frequency is Drude's, unscreened. All electrons are taken to have one mean free path λ, which isn't calculated. Correlations that make electrons heavier are left out.", "The remaining notes are on the crystal's structure and ground state.", "Another structure of this formula, one from Alexandria in space group I4/m, lies 43 meV per atom below the crystal."], "values": {"plasma_frequency_eV": 6.76, "rms_fermi_velocity_1e5_m_per_s": 9.4, "resistivity_times_mean_free_path_1e-16_ohm_m2": 10.6, "lowest_plasma_frequency_eV": 6.37, "highest_plasma_frequency_eV": 7.46, "resistivity_times_mean_free_path_along_best_axis_1e-16_ohm_m2": 7.96, "resistivity_times_mean_free_path_along_worst_axis_1e-16_ohm_m2": 12.8}, "structure": {"cell": {"a": 4.017, "b": 15.483, "c": 2.819}, "sites": [["Pt", "2a", 0, 0, 0], ["Au", "4i", 0, 0.1895, 0], ["Au", "4j", 0, 0.4051, 0.5]], "relaxed_in": "r²SCAN", "starting_structure": "a calculated one from the Alexandria database"}, "ground_state": {"method": "r²SCAN", "program": "dft", "energy_above_hull_meV_per_atom": 66, "magnetic_order": "none"}, "notes_on_the_results": {"notes": ["The plasma frequency is 7.46 eV along c, 6.41 along b and 6.37 along a, with a root mean square of 6.76. On their own k-mesh, these sums have 0.35 states per eV and atom at the Fermi level.", "The resistivity times λ is 7.96 × 10⁻¹⁶ Ω m² along c, 12.6 along a and 12.8 along b, with a harmonic mean of 10.6."]}, "run_times": {"this_property": ["r²SCAN single point with band energies, 3 runs (5 atoms, 528 k-points): from 10 s (bands at 320 k-points) to 32 s (bands at 149 k-points) on 4 vCPUs, summing to 53 s.", "BoltzTraP2, band interpolation and Boltzmann transport, 2 runs (5 atoms, 6 bands): 8 s (378 irreducible k-points) and 9 s (149 irreducible k-points) on 4 vCPUs (AMD EPYC).", "Together these used 4.7 vCPU-minutes."]}}